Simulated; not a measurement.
{"formula": "MgFeGe2O6", "space_group": "C2/c", "property": "band gap", "method": {"name": "HSE06, without phonons or spin–orbit coupling", "program": "dft", "known_error": "In our tests on 44 magnetic insulators of 3d metals, HSE06 missed the measured gap, mostly an edge of absorption, by 0.7 eV on average, and was usually too wide."}, "notes": ["Those differ slightly, which adds to the error of any difference between the runs, and can by itself fail a check.", "Whether the gap is direct is judged in the zone of the magnetic cell, which is twice as large as the crystal's primitive cell and folds its bands.", "The remaining notes are on the crystal's structure and ground state.", "r²SCAN+U can choose the wrong magnetic order, or give one to a crystal that really has none."], "structure": {"cell": {"a": 9.671, "b": 9.041, "c": 5.174, "beta": 99.8}, "sites": [["Mg", "4e", 0, 0.2294, 0.25], ["Fe", "4e", 0, 0.5913, 0.25], ["Ge", "8f", 0.198, 0.0941, 0.7886], ["O", "8f", 0.1147, 0.2391, 0.6151], ["O", "8f", 0.1194, 0.405, 0.141], ["O", "8f", 0.1395, 0.0696, 0.0997]], "relaxed_in": "r²SCAN+U (U = 2.5 eV on Fe)", "starting_structure": "a calculated one from the Materials Project"}, "values": {"band_gap_eV": 1.79, "gap_type": "direct", "least_direct_gap_eV": 1.79, "sizes_of_the_largest_moments_within_atomic_spheres_μB": {"Fe": 3.47}}, "ground_state": {"method": "r²SCAN+U", "program": "dft", "energy_above_hull_meV_per_atom": 9, "band_gap_eV": 1.3, "magnetic_order": "antiferromagnetic"}, "run_times": {"this_property": ["HSE06 single point with band energies (40 atoms, 16 k-points, bands at 4 k-points, spin-polarised): 54 s on 32 vCPUs (AMD EPYC).", "PBEsol+U single point, 2 runs (40 atoms, 6 k-points, spin-polarised): 12 to 29 s each on 4 vCPUs.", "PBEsol+U search for the lowest filling of the orbitals (40 atoms, 6 k-points, spin-polarised, light settings): 84 s on 4 vCPUs (Intel Xeon 6975P-C).", "HSE06 single point with band energies (40 atoms, 16 k-points, bands at 4 k-points, spin-polarised): 4.2 min on 32 vCPUs (AMD EPYC).", "Together these used 2.9 vCPU-hours."]}}